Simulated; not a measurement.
{"material": "amorphous Hf₀.₅Ti₀.₅O₁.₂₂N₀.₅₂ on Si", "family": "amorphous insulators on silicon, germanium and other cubic channels", "design": {"channel": "Si", "host": "Hf", "guest": "Ti", "share": 0.5, "nitrogen": 0.3}, "what": "band alignment of amorphous Hf₀.₅Ti₀.₅O₁.₂₂N₀.₅₂ and Si(001), as the mean of 10 stacks", "method": "A stack is periodic, with two abrupt interfaces on Si(001), and has no native oxide, interlayer, hydrogen or fixed charge. The insulator has just enough extra anions to take the electrons of the faces' cut bonds. The insulator was melted and quenched between the faces by the learned potential PET-MAD, with every mass set to 25 u, under restraints that keep the channel whole, its back bonds free of anions, the anions apart and the film unpolarised. Then r²SCAN relaxed it for up to about eight steps at one k-point, with the channel's inner planes held, and lined up the two sides by the potentials at their atoms. The insulator's edges are medians over 6 cells of the glass alone, which PET-MAD quenched and r²SCAN relaxed. They are from PBE0 with 1/ε∞ of exact exchange, in one snapshot of PET-MAD's zero-point and 300 K vibrations. The channel's edges are HSE06's at r²SCAN's lattice, with the valence edge raised as spin–orbit coupling raises r²SCAN's. The code is our DFT code, but for the channel's lattice and spin–orbit shift and the glass's ε∞, which are VASP's. The optical permittivity is from r²SCAN in VASP.", "check_against_measurements": {"summary": "This method failed its check, against internal photoemission from one group on 12 channels and photoemission from seven groups on silicon. Between channels, a change in the insulator's conduction edge over the channel's valence edge was 0.68 eV off (root mean square), where 0.5 was allowed and predicting no change gives 0.70. A change of insulator was 0.69 eV off for electrons, against 0.64, and 0.87 for holes, against 0.92. Without silica, both were about twice as far off as predicting no change. Against internal photoemission, the conduction edges of insulators other than silica lay 0.5 eV too low on silicon, on average, and 0.5 eV too high on germanium. Barriers for holes were 0.7 eV too high on average, and Al₂O₃'s and HfO₂'s on silicon 0.9 to 2.3 eV too high. Nine of the alloy channels weren't compared, SiGe among them. The channel's gap, which the barrier for electrons subtracts, is unchecked, as are the density, the permittivity and the bonds.", "properties": {}}, "caveats": ["The potential feels no long-range field, and it sets where the ions near the interface end up, and so the interface's dipole. Melting eight pairs again in r²SCAN moved their mean barriers by up to 0.7 eV, and the standard errors leave that out.", "A stack has a gap if r²SCAN gives it over 0.3 eV at its one k-point. The others are averaged in, and the mean is unsound if they are the majority.", "By our own rule, a cell is partly crystallised if its cations' strongest Bragg peak is over half a perfect crystal's. Glassy ones have 0.15 to 0.4 of it, and some lie between.", "The hybrid's gaps of these glasses can miss those of real films by about 2 eV either way. Silica's is 9.9 eV against a measured 8.9 (Afanas'ev and Stesmans, 2000)."], "against_photoemission": "This very pair wasn't compared. In the check's Al₂Hf₂O₇ on Si, the insulator's conduction edge over the channel's valence edge is 0.76 eV below one group's measured value, and the barrier for holes is 1.77 eV above one group's measured value. In the check's HfO₂ on Si, the insulator's conduction edge over the channel's valence edge is 0.65 eV below the median of 3 series of measurements (whose values span 0.1 eV), and the barrier for holes is 1.12 eV above the median of 6 series of measurements (whose values span 0.6 eV). In the check's Hf₀.₇Si₀.₃O₂ on Si, the insulator's conduction edge over the channel's valence edge is 0.37 eV below the median of 2 series of measurements (whose values span 0.5 eV), and the barrier for holes is 1.20 eV above the median of 2 series of measurements (whose values span 0.6 eV). In the check's Hf₀.₉Si₀.₁O₂ on Si, the insulator's conduction edge over the channel's valence edge is 0.25 eV below one group's measured value, and the barrier for holes is 0.63 eV above one group's measured value. In the check's TiO₂ on Si, the barrier for holes is 1.13 eV above one group's measured value. Nitrogen moves the valence edge, and this design may miss by another amount.", "percent_of_stacks_with_a_gap": 40.0, "channel_gap_ev": 1.117, "values": {"electron_barrier_ev": null, "hole_barrier_ev": null, "insulator_gap_ev": 3.445, "density_g_cm3": 6.718, "optical_permittivity": 5.6}, "standard_errors_of_sampling": {"electron_barrier_ev": 0.087, "hole_barrier_ev": 0.074, "insulator_gap_ev": 0.071, "density_g_cm3": 0.061, "optical_permittivity": 0.118}, "standard_deviation_between_stacks_ev": 0.18, "with_the_glass_edges_from": {"r2scan": {"electron_barrier_ev": null, "hole_barrier_ev": null}, "hse06": {"electron_barrier_ev": null, "hole_barrier_ev": null}, "dielectric_dependent_pbe0_at_rest": {"electron_barrier_ev": null, "hole_barrier_ev": null}}, "partly_crystallised_but_counted_with_the_rest": {"stacks": "0 of 10", "cells_of_the_glass": "0 of 6"}, "definitions": "The barrier for holes is the channel's valence edge less the insulator's, and that for electrons is the insulator's conduction edge less the channel's. By our own rule, the glass's valence edge passes over one filled level for every 20 anions, which in oxides usually puts it 0.2 to 0.7 eV under the highest, and with nitrogen can put it further. Its conduction edge passes over up to as many empty levels that are spread over fewer than ten atoms.", "notes_on_the_results": {"why_null": "Most of this design's stacks have no gap, so charge can cross their interfaces and pin the line-up. The mean barriers are left null, as are those of each stack with no gap."}, "run_times": ["r²SCAN and HSE06 on the channel's crystal in our DFT code (8 atoms): 26 s on 16 vCPUs (Intel Xeon).", "melt, quench and vibrations of the glass with PET-MAD, 6 runs (104 atoms): 1,940 to 2,462 s each on 4 vCPUs (AMD EPYC).", "r²SCAN relaxation of the glass in our DFT code, 6 runs (104 atoms): 212 to 543 s each on 16 vCPUs (AMD EPYC, Intel Xeon).", "levels of the glass in our DFT code, once with HSE06 and twice with dielectric-dependent PBE0, 6 runs (104 atoms): 396 to 839 s each on 16 vCPUs (AMD EPYC, Intel Xeon).", "melt and quench of the insulator on the channel with PET-MAD, 10 runs (217 atoms): 717 to 1,630 s each on 16 vCPUs (AMD EPYC, Intel Xeon).", "r²SCAN relaxation of the stack in our DFT code, 10 runs (217 atoms): 202 to 380 s each on 16 vCPUs (Intel Xeon)."]}